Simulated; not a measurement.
{"formula": "CaSn2Sb2", "space_group": "R-3m", "property": "band gap", "method": {"name": "HSE06, without phonons or spin–orbit coupling, but for the values that name the coupling", "program": "dft", "known_error": "In our tests HSE06 closed several narrow gaps, of up to 0.3 eV, and an optical one of 0.75 eV. A zero can also be false where the real crystal has a lower symmetry."}, "structure": {"cell": {"a": 4.416, "c": 26.991}, "sites": [["Ca", "3a", 0, 0, 0], ["Sn", "6c", 0, 0, 0.2059], ["Sb", "6c", 0, 0, 0.4056]], "relaxed_in": "r²SCAN+rVV10", "starting_structure": "a calculated one from the Alexandria database"}, "values": {"band_gap_eV": 0.0, "band_gap_with_spin_orbit_eV": 0.0}, "ground_state": {"method": "r²SCAN+rVV10", "program": "dft", "energy_above_hull_meV_per_atom": 0, "band_gap_eV": 0.0, "band_gap_with_spin_orbit_eV": 0.0, "magnetic_order": "none"}, "notes_on_the_results": {"notes": ["The valence and conduction bands overlap, by at least 0.52 eV.", "When HSE06 is made self-consistent with spin–orbit coupling, any gap is still under 0.05 eV."]}, "run_times": {"this_property": ["HSE06 single point with band energies (5 atoms, 100 k-points, bands at 4 k-points): 20 s on 16 vCPUs (AMD EPYC).", "HSE06+SOC single point with band energies (5 atoms, 100 k-points, bands at 1 k-point): 66 s on 16 vCPUs (AMD EPYC).", "Together these used 23 vCPU-minutes."]}}